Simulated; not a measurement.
{"title": "On LiF(100), one Li atom takes 2 NMe₃", "sort": "ligand addition", "process": "A model of a step in thermal atomic layer etching. Materials and reagents are varied systematically, so this pair needn't be a known or workable etch.", "surface": "LiF(100). The reacting atom is one of the top Li atoms, chosen for its low coordination. It starts with 5 F as neighbours, of which no F is terminal.", "notation": "Each energy is that of its equation's right side less the left, so it's negative where energy is released. What isn't in square brackets is a gas. NMe₃ is trimethylamine.", "series": [{"series": "On fluorides and fluorinated surfaces, a metal atom takes 2 NMe₃", "what_changes": "the surface", "here": "LiF(100)"}, {"series": "On LiF(100), one Li atom takes 2 of a neutral base", "what_changes": "the ligand", "here": "NMe₃"}, {"series": "On LiF(100), one Li atom takes one NMe₃ after another", "what_changes": "their number", "here": 2}], "method": {"slab": "The slab was cut from the crystal, at r²SCAN+rVV10's lattice, as a stoichiometric and nonpolar one whose ending the learned potential PET-MAD chose. Both its sides were relaxed in r²SCAN+rVV10 before its lowest atoms were held. For this record DFT relaxed all but the 60 held atoms of the slab's 150 (Li₇₅F₇₅), in a periodic cell of 11.58 by 11.58 Å at 118° (1.18 nm²) that is 27.5 Å high.", "dft": "Plane-wave PAW DFT in our DFT code, with a cutoff of 570 eV (around which the plane waves fade out), the Γ point alone, Gaussian smearing of 0.02 eV and a dipole correction. Each gas is one molecule in a box, at the same cutoff. Structures were converged on r²SCAN+rVV10's own forces, to 0.03 eV/Å unless a doubt says otherwise, by our optimiser, in which a learned potential only chooses the next point. Each energy is then a single point with a search for lower electronic states, magnetic ones included. The values in HSE06-D3(BJ), rev-vdW-DF2, RPBE and ωB97M-V are such single points on r²SCAN+rVV10's structures, and not those methods' own minima or saddles. RPBE has no dispersion term, so can put a state that dispersion binds, as it does a large adsorbed molecule, far too high.", "search": "Each changed surface was searched with the potential PET-MAD-S 1.6, learned from r²SCAN without spin, with D3(BJ) added, in 144 to 480 relaxations from random starts, short hot dynamics, ligands placed anew and hops of anions. Only forms in which every ligand is whole and bonded to the reacting atom, and no other metal atom has moved by over 1.6 Å, were counted. Those counts include a deeper search, from new starts and with more moves of anions, for the surface without its Li atom and 1 F. The vacancy was also searched without the limit on moves, which gained 0.1 eV at most. Molecules' shapes and spins were searched with the learned potential OrbMol-v2. DFT relaxed the lowest one or few of each, and its own lowest is given. A lower form may exist.", "crystal": "The bulk crystal is LiF in the space group Fm-3m, relaxed in r²SCAN+rVV10, with a 9×9×9 mesh of k-points."}, "known_errors": ["This sort of step hasn't been checked against measurements on surfaces.", "A search with twice the effort and another seed led DFT to a form of one of the changed surfaces over 0.1 eV lower in 11 of 46 repeated cases (by up to 1.33 eV). Those repeats were made without any deeper search. On halides, slabs with 1.5 to 2.1 times the atoms changed 12 cases' energies by 0.076 eV on average (2.1% of their mean size), and by at most 0.22. VASP, on the same structures and where it found the same total moments, changed 26 cases' energies by 0.035 eV on average (1.3% of their mean size), and by at most 0.18. A finer k-mesh changed 24 cases' energies by 0.007 eV on average (0.2% of their mean size), and by at most 0.08.", "With two or more ligands on the atom, one search alone can miss a far lower form. ", "Molecules and crystals passed our check of the changes between like cases, against measured or tabulated enthalpies, which include the vibrations that these energies lack. r²SCAN+rVV10's mean errors, with their shares of the enthalpies' mean size, were 0.17 eV (5%) for 19 sublimations of halides, 0.10 eV (9%) for 13 gaseous dimers and adducts, 0.31 eV (33%) for 9 gas reactions that each exchange two to four F for Cl (half of it from InF₃ alone) and 0.33 eV (35%) for 4 reactions that form gaseous acetylacetonates. In the first two groups its values mostly lie above the enthalpies. On r²SCAN+rVV10's structures the four shares were 4, 8, 50 and 52% in HSE06-D3(BJ); 11, 10, 39 and 46% in rev-vdW-DF2; 43, 42, 41 and 53% in RPBE; 4, 5, 35 and 24% in ωB97M-V.", "Energies are electronic ones, extrapolated to no smearing, with no zero-point, thermal or entropy terms and no spin–orbit coupling. They hold for this slab and coverage, and the slab's size wasn't varied for this case.", "These are differences between minima. No barrier was calculated, nor any decomposition of the ligands, and each gas is the one written molecule, though some would condense or form larger ones."], "values": [{"quantity": "energy for the atom to leave as its plain halide", "definition": "[the starting surface] → [the surface without its Li atom and 1 F] + LiF", "eV": {"r²SCAN+rVV10": 4.18, "HSE06-D3(BJ)": 4.22, "rev-vdW-DF2": 3.79, "RPBE": 3.25, "ωB97M-V": 4.07}, "agreement": "The 4 methods with dispersion agree on the sign, and span 0.43 eV, or 10% of r²SCAN+rVV10's value. RPBE, without dispersion, has the same sign as r²SCAN+rVV10."}, {"quantity": "energy of the whole removal from this site", "definition": "[the starting surface] + 2 NMe₃ → [the surface without its Li atom and 1 F] + LiF(NMe₃)₂", "eV": {"r²SCAN+rVV10": 2.5, "HSE06-D3(BJ)": 2.55, "rev-vdW-DF2": 2.25, "RPBE": 2.06, "ωB97M-V": 2.42}, "agreement": "The 4 methods with dispersion agree on the sign, and span 0.30 eV, or 12% of r²SCAN+rVV10's value. RPBE, without dispersion, has the same sign as r²SCAN+rVV10."}, {"quantity": "energy of the whole removal from the bulk crystal", "definition": "[one Li atom's share of the bulk crystal] + 2 NMe₃ → LiF(NMe₃)₂", "eV": {"r²SCAN+rVV10": 1.34, "HSE06-D3(BJ)": 1.44, "rev-vdW-DF2": 1.19, "RPBE": 1.14, "ωB97M-V": 1.28}, "agreement": "The 4 methods with dispersion agree on the sign, and span 0.25 eV, or 19% of r²SCAN+rVV10's value. RPBE, without dispersion, has the same sign as r²SCAN+rVV10."}], "notes": ["In 144 relaxations, from the site as it was prepared, the potential found no minimum for the Li atom with 2 NMe₃ on it, or for a state on the way to it. Most often a ligand was no longer bonded to the reacting atom. So the values that need it aren't given."], "states": {"about": "All of these are r²SCAN+rVV10's, unless a key names another method. An atom's number is its place in the cell, and a bonded neighbour is any atom within about 1.3 times the sum of the covalent radii. A slab's gap and edges are those of the whole thin slab at its k-points, surface states and underside included, so they aren't the material's own. Where a molecule has no bound empty level, its LUMO is a state of its box. The dipole is the whole cell's, and is positive where its positive end is on top. Numbers differ from state to state. Positions are those of the reacting atom, its ligands and their bonded neighbours, or of the atoms around a vacancy, with the vacuum along +z.", "each": [{"state": "the starting surface", "formula": "Li₇₅F₇₅", "bonded_neighbours_Å": {"Li52": "F110 1.95, F129 1.99, F124 1.99, F122 1.99, F123 1.99"}, "bonds_that_tie_it_to_the_surface_Å": {"Li52": [1.95, 1.99, 1.99, 1.99, 1.99]}, "bader_charges_e": {"Li52": 0.92}, "gap_eV": {"r²SCAN+rVV10": 7.77, "HSE06-D3(BJ)": 8.75}, "band_edges_from_the_vacuum_eV": {"r²SCAN+rVV10": {"highest_filled": -8.18, "lowest_empty": -0.41}, "HSE06-D3(BJ)": {"highest_filled": -9.27, "lowest_empty": -0.53}}, "dipole_e_Å": -0.02, "positions_Å": "Li52 5.80 5.79 13.93; F110 5.79 5.79 11.98; F122 6.81 7.50 13.99; F123 4.77 4.09 13.99; F124 7.50 4.77 13.99; F129 4.09 6.81 13.99"}, {"state": "the surface with 1 NMe₃ on its Li atom", "formula": "Li₇₅C₃H₉NF₇₅", "bonded_neighbours_Å": {"Li52": "F129 2.02, F122 2.02, F124 2.03, F123 2.03, F110 2.20, N151 2.23"}, "bonds_that_tie_it_to_the_surface_Å": {"Li52": [2.02, 2.02, 2.03, 2.03, 2.2]}, "ligands'_bonds_to_metal_atoms_Å": ["NMe₃: N151–Li52 2.23"], "rise_from_its_starting_place_Å": 0.26, "bader_charges_e": {"Li52": 0.91, "N151": -1.05, "sum over the ligands": 0.0}, "gap_eV": {"r²SCAN+rVV10": 5.27, "HSE06-D3(BJ)": 5.84}, "dipole_e_Å": 0.21}, {"state": "NMe₃", "formula": "C₃H₉N", "bader_charges_e": {"N1": -1.03}}, {"state": "the surface without its Li atom and 1 F", "formula": "Li₇₄F₇₄", "other_starts_relaxed_by_dft_lie_higher_by_eV": [0.29, 0.37], "bonded_neighbours_Å": {"F109": "Li59 1.89, Li22 1.92, Li50 1.93, Li53 1.93, Li51 1.97", "F123": "Li46 1.85, Li73 1.90, Li52 1.90, Li51 1.93", "F121": "Li57 1.85, Li74 1.89, Li73 1.93, Li50 1.95", "F122": "Li61 1.85, Li55 1.89, Li52 1.93, Li53 1.96", "Li59": "F92 1.85, F109 1.89, F112 1.97, F111 1.97, F113 2.01", "Li57": "F130 1.83, F121 1.85, F111 1.93, F126 1.95", "Li61": "F129 1.83, F122 1.85, F112 1.93, F127 1.94", "Li60": "F132 1.81, F127 1.90, F126 1.90, F113 1.91"}, "gap_eV": {"r²SCAN+rVV10": 7.39, "HSE06-D3(BJ)": 8.46}, "dipole_e_Å": -0.04, "positions_Å": "Li57 5.30 8.70 13.92; Li59 4.14 6.78 11.80; Li60 2.19 7.95 13.91; Li61 3.00 4.86 13.92; F109 5.76 5.81 11.91; F121 6.83 7.66 14.01; F122 4.63 3.99 14.01; F123 7.63 4.69 14.00"}, {"state": "LiF(NMe₃)₂", "formula": "LiC₆H₁₈N₂F", "bonded_neighbours_Å": {"Li1": "F2 1.66, N3 2.05, N16 2.06"}, "bader_charges_e": {"Li1": 0.89, "F2": -0.9, "N3": -1.09, "N16": -1.09}, "homo_lumo_gap_eV": {"r²SCAN+rVV10": 5.31, "HSE06-D3(BJ)": 6.01}, "positions_Å": "Li1 8.37 9.20 8.49; F2 7.41 9.65 7.22; N3 8.25 10.64 9.96; C4 8.74 11.77 9.15; C5 8.90 10.63 11.26; C6 6.80 10.74 10.10; H7 8.49 12.73 9.63; H8 9.82 11.71 9.04; H9 8.27 11.71 8.17; H10 8.69 11.55 11.83; H11 8.54 9.78 11.85; H12 9.98 10.54 11.14; H13 6.51 11.68 10.60; H14 6.43 9.90 10.70; H15 6.35 10.69 9.11; N16 9.91 8.03 7.80; C17 9.15 7.04 7.04; C18 10.96 7.39 8.59; C19 10.49 9.01 6.88; H20 8.72 6.31 7.72; H21 9.79 6.51 6.32; H22 8.34 7.56 6.51; H23 11.50 8.14 9.16; H24 10.51 6.67 9.28; H25 11.68 6.85 7.95; H26 11.17 8.53 6.15; H27 11.06 9.75 7.44; H28 9.68 9.51 6.35"}, {"state": "LiF", "formula": "LiF", "bonded_neighbours_Å": {"Li1": "F2 1.57"}, "bader_charges_e": {"Li1": 0.93, "F2": -0.93}}]}, "run_times": ["r²SCAN+rVV10 relaxation in our DFT code, with the learned potential PET-MAD choosing the steps, 8 runs (148 to 163 atoms): 31 to 86 s each on 16 vCPUs (AMD EPYC, Intel Xeon).", "r²SCAN+rVV10 single point in our DFT code, with a search for lower electronic states, 8 runs (148 to 163 atoms): 37 to 153 s each on 16 vCPUs (AMD EPYC, Intel Xeon).", "search for low forms with the learned potential PET-MAD and D3(BJ), 6 runs (148 to 163 atoms): 938 to 4,570 s each on 16 vCPUs (AMD EPYC, Intel Xeon).", "search for low forms with the learned potential PET-MAD and D3(BJ) (150 atoms): 2,398 s on 32 vCPUs (AMD EPYC).", "rev-vdW-DF2 single point in our DFT code, with a search for lower electronic states, 4 runs (148 to 163 atoms): 28 to 86 s each on 16 vCPUs (AMD EPYC, AMD EPYC 9755).", "RPBE single point in our DFT code, with a search for lower electronic states, 4 runs (148 to 163 atoms): 17 to 105 s each on 16 vCPUs (AMD EPYC, Intel Xeon).", "HSE06-D3(BJ) single point in our DFT code, with a search for lower electronic states, 3 runs (148 to 150 atoms): 11 to 21 s each on one H200.", "ωB97M-V single point in our DFT code, with a search for lower electronic states, 3 runs (148 to 150 atoms): 18 to 25 s each on one H200.", "HSE06-D3(BJ) single point in our DFT code, with a search for lower electronic states (163 atoms): 14 s on one H100.", "ωB97M-V single point in our DFT code, with a search for lower electronic states (163 atoms): 25 s on one H100.", "search for a molecule's low forms with the learned potential OrbMol-v2, 3 runs (2 to 28 atoms): 13 to 191 s each on 8 vCPUs (AMD EPYC).", "r²SCAN+rVV10 relaxation of a molecule in our DFT code, with the learned potential OrbMol-v2 choosing the steps, 3 runs (2 to 28 atoms): 14 to 118 s each on 16 vCPUs (AMD EPYC, Intel Xeon).", "r²SCAN+rVV10 single point of a molecule in our DFT code, with a search for lower electronic states, 2 runs (2 to 13 atoms): 37 to 40 s each on 8 vCPUs (AMD EPYC).", "rev-vdW-DF2 single point of a molecule in our DFT code, with a search for lower electronic states, 2 runs (2 to 13 atoms): 20 to 22 s each on 8 vCPUs (AMD EPYC).", "RPBE single point of a molecule in our DFT code, with a search for lower electronic states, 2 runs (2 to 13 atoms): 9 to 11 s each on 8 vCPUs (AMD EPYC).", "HSE06-D3(BJ) single point of a molecule in our DFT code, with a search for lower electronic states, 2 runs (2 to 13 atoms): 18 to 30 s each on 8 vCPUs (AMD EPYC).", "ωB97M-V single point of a molecule in our DFT code, with a search for lower electronic states, 2 runs (2 to 13 atoms): 49 to 89 s each on 8 vCPUs (AMD EPYC).", "r²SCAN+rVV10 single point of a molecule in our DFT code, with a search for lower electronic states (28 atoms): 85 s on 16 vCPUs (Intel Xeon 6975P-C).", "rev-vdW-DF2 single point of a molecule in our DFT code, with a search for lower electronic states (28 atoms): 56 s on 16 vCPUs (Intel Xeon).", "RPBE single point of a molecule in our DFT code, with a search for lower electronic states (28 atoms): 25 s on 16 vCPUs (Intel Xeon).", "HSE06-D3(BJ) single point of a molecule in our DFT code, with a search for lower electronic states (28 atoms): 16 s on one H100.", "ωB97M-V single point of a molecule in our DFT code, with a search for lower electronic states (28 atoms): 21 s on one H100.", "r²SCAN+rVV10 single point of the bulk crystal in our DFT code, with a search for lower electronic states (2 atoms): 3 s on 16 vCPUs (AMD EPYC).", "rev-vdW-DF2 single point of the bulk crystal in our DFT code, with a search for lower electronic states (2 atoms): 4 s on 16 vCPUs (AMD EPYC).", "RPBE single point of the bulk crystal in our DFT code, with a search for lower electronic states (2 atoms): 3 s on 16 vCPUs (AMD EPYC).", "HSE06-D3(BJ) single point of the bulk crystal in our DFT code, with a search for lower electronic states (2 atoms): 16 s on 16 vCPUs (AMD EPYC).", "ωB97M-V single point of the bulk crystal in our DFT code, with a search for lower electronic states (2 atoms): 17 s on one H200."]}